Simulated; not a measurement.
{"step": "CH3CH(CH3)OH* → CH3C(CH3)OH* + H*", "covered_by": "hfac*, 2 in the cell, or 1.3 a nm²", "abbreviations": {"hfac": "hexafluoroacetylacetonate, C5HO2F6"}, "face": "Rh(111)", "about": "Part of a network of reactions for the thermal atomic layer deposition of Rh on itself. The slab was cut from the crystal at rev-vdW-DF2's lattice (a = 3.811 Å), and is 6.6 Å thick, with its lowest 50% of atoms held. In rev-vdW-DF2's tests of this slab with Cl, CO and an adatom, a finer k-mesh than the energies' moved an energy of adsorption by up to 0.01 eV (0.6%), a wider cell (where the site was the same) by 0.04 eV (2.1%), and more held layers by 0.06 eV (3.0%), where the percentages are of those energies' mean size. The clean slab has no moment in rev-vdW-DF2, but r²SCAN+rVV10 has a magnetic state that is 3 meV an atom lower, which isn't used.", "method": "Plane-wave PAW DFT in our DFT code. rev-vdW-DF2 made the structures and vibrations, from starts that learned potentials proposed, and r²SCAN+rVV10, optB88-vdW and RPBE are single points on those structures. optB88-vdW is close kin to rev-vdW-DF2, so their agreement shows little. RPBE has no dispersion, so it binds large fragments too weakly, to the slab and to each other. A star marks what is adsorbed. Energies are electronic, with no zero-point energy unless they say so. PET-MAD ran with D3 dispersion. The slab is Rh100, with its lowest 50 atoms held, in a cell of 1.57 nm² by 25 Å, with a dipole correction. Its k-mesh is 2×2 shifted for structures and 3×3 for energies, which are extrapolated from a Gaussian smearing of 0.2 eV. Each energy had a search for lower electronic states. rev-vdW-DF2's also tested for a magnet, and the other methods have spin only where it found one. In a bond or a structure the slab's atoms are marked (s) and the layer's (l), and z is from the slab's highest atom under the layer alone. Atoms count as bonded within 1.22 times the sum of their covalent radii plus 0.1 Å, and hollows of different stacking aren't told apart. Wavenumbers are with the slab held still, so by the reduced mass the stretch of a bond to one of its atoms is too low, by up to about half where that atom is much the lighter. The layer is held still too, so the stretch of a heavy atom's bond to one of its light atoms can be several times too low. The layer's copies are spectators, and whatever the equation names is added to them. Every structure has that same count, which stay whole on the slab but are arranged anew, and its energy is taken against the layer alone, as its own search arranged it, which needn't be the lowest way. What is added can squeeze the spectators into the rest of a small cell, which can cost more than on a wide face at this coverage. Only a metal atom that is added, bare or in a complex, may bond to spectators, and not if one of its ligands is their like. Any other bond to one counts as another species, and so as another step. Whether such a layer would form, or last at a process's temperature, isn't tested here. Each reactant and product is at its lowest found, in a cell of its own with the whole layer.", "the_layer_alone_in_rev-vdW-DF2": {"copies_by_their_bonds": {"C to 1 Rh (×3); O to 1 Rh; O to 2 Rh": 2}}, "search": "The learned potential PET-MAD began 18 scans and 40 guesses with the bonds half made, tried tops in 112 further arrangements of the spectators, and refined the lowest. DFT tried 3 of its lowest paths, and a lower one may exist. Moves between sites, of the spectators too, are taken to be faster than the step.", "known_errors": ["Against 15 barriers of small molecules on Ru, Rh, Ir and NiAl, derived from measurements (three are those of functionals that match molecular beams, one of them RPBE), the mean absolute error was 0.41 eV (46% of the mean size) in rev-vdW-DF2, 0.50 (55%) in r²SCAN+rVV10, 0.35 (39%) in optB88-vdW and 0.16 (18%) in RPBE. On average rev-vdW-DF2 put the 7 from the gas 0.56 eV (77%) too low, the 5 splittings on the surface 0.29 eV (31%) too low and the 3 recombinations 0.28 eV (22%) too high. In rev-vdW-DF2, 29 differences between them of over 0.2 eV (0.87 on average) were 58% off, and 86% had the right sign. So rev-vdW-DF2 missed our pass mark (0.2 eV and 25%, with differences under 50% off and 85% right in sign). RPBE met it. Trends between faces are barely tested. No measured case had a halogen, a precursor or a large ligand, or was on Mo or a silicide.", "That check is of clean faces. Among spectators only two values were checked, water's binding among O on Ru and CO's barrier to burning among O on Rh (with 0.44 of a layer, against the measured 0.5), and the mean absolute error was 0.18 eV (20% of the mean size) in rev-vdW-DF2, 0.33 (37%) in r²SCAN+rVV10, 0.18 (21%) in optB88-vdW and 0.27 (30%) in RPBE. These are too few for a pass.", "A lower arrangement may exist. A fragment that is no step's reactant has seldom had such a start.", "Of 161 random states and tops on covered faces, a search twice as long from another seed found one lower by over 0.1 eV for 29 (18%), by 1.12 eV at most, and only a higher one for 25. It found one for 1 of the 2 that had none.", "In 14 random cases with no spin in the narrower cells, VASP's r²SCAN+rVV10 gave the saddles' heights over their two ends within 0.008 eV of this program's on average (1.0% of their mean size), and 0.04 eV at worst."], "outcome": "The top is a saddle that was converged on DFT's forces, with a negative curvature along its mode. DFT relaxations from its two sides gave the structures before and after it. Those could stop at 0.05 eV/Å, so either may be a shelf and no true minimum.", "top_above_the_reactants_eV": {"covered": {"rev-vdW-DF2": 1.0, "r²SCAN+rVV10": 1.03, "optB88-vdW": 1.09, "RPBE": 1.23, "range": "0.23 eV, 21% of their mean size (0.09 eV without RPBE)"}, "clean": {"rev-vdW-DF2": 0.79, "r²SCAN+rVV10": 0.76, "optB88-vdW": 0.88, "RPBE": 1.1}}, "top_above_the_free_molecule_eV": {"covered": {"rev-vdW-DF2": -0.33, "r²SCAN+rVV10": -0.54, "optB88-vdW": -0.38, "RPBE": 1.07, "range": "1.61 eV, 278% of their mean size (0.21 eV without RPBE)", "signs": "differ, but only by RPBE's"}, "clean": {"rev-vdW-DF2": -0.04, "r²SCAN+rVV10": -0.27, "optB88-vdW": -0.02, "RPBE": 1.16}}, "rise_of_the_top_from_the_clean_face_eV": {"rev-vdW-DF2": -0.3, "r²SCAN+rVV10": -0.27, "optB88-vdW": -0.36, "RPBE": -0.09, "range": "0.27 eV, 106% of their mean size (0.09 eV without RPBE)", "signs": "agree"}, "rates": {"about": "By transition-state theory, at kT/h over the highest in free energy of the top and the two sides, with no tunnelling, diffusion or count of equivalent paths. Where two fragments meet, a constant is per site, and is to be multiplied by both coverages. The adsorbate's atoms vibrate harmonically on a rigid slab, with imaginary modes and those under 50 cm⁻¹ raised to that, which understates the entropy of what is loosely bound. They leave out the layer's own vibrations and the entropy of its arrangements. The products apart have no energy here, so no rise to them is counted.", "°C": [200, 300, 400], "forward": {"rev-vdW-DF2_zero_point_change_to_the_top_eV": -0.2, "rev-vdW-DF2_prefactor_over_the_top_at_300_°C_per_s": "8.5e+12", "log10_rate_constant_per_s": {"rev-vdW-DF2": [4.3, 5.8, 7.0], "r²SCAN+rVV10": [4.0, 5.6, 6.8], "optB88-vdW": [3.3, 5.1, 6.3], "RPBE": [1.8, 3.8, 5.3], "range": [2.5, 2.0, 1.7], "range_without_RPBE": [1.0, 0.7, 0.7]}}, "from_the_gas": {"about": "Of an ideal gas that is trapped at every collision, and then either leaves or takes this step, on 15 sites a nm². It assumes a free way to where the path begins, which may be a ready hole in the layer, so the real chance may be orders of magnitude lower.", "collisions_per_site_and_s_at_10_Pa": [10000.0, 9500.0, 8700.0], "log10_chance_per_collision_if_the_way_in_is_free": {"rev-vdW-DF2": [-0.2, -0.6, -0.9], "r²SCAN+rVV10": [0.0, 0.0, -0.1], "optB88-vdW": [-0.1, -0.3, -0.7], "RPBE": [-14.6, -12.8, -11.4], "range": [14.6, 12.8, 11.3], "range_without_RPBE": [0.2, 0.6, 0.8]}}}, "in_rev-vdW-DF2": {"apart": {"CH3CH(CH3)OH*": "O to 1 Rh", "H*": "H to 3 Rh"}, "along_the_path": {"before": {"eV_against_the_top_on_the_structures_mesh": -1.05, "parting_C5–H6_Å": 1.11, "bonded": "O to 1 Rh"}, "top": {"eV_against_the_top_on_the_structures_mesh": 0.0, "parting_C5–H6_Å": 1.72, "bonded": "H to 1 Rh; O to 1 Rh"}, "after": {"eV_against_the_top_on_the_structures_mesh": -0.58, "parting_C5–H6_Å": 2.53, "bonded": "C to 1 Rh; H to 3 Rh; O to 1 Rh"}}, "at_the_top": {"bonds_to_the_slab_Å": {"H6–Rh(s)": [1.66], "O11–Rh(s)": [2.17]}, "own_bonds_Å": {"C1–C5": 1.51, "C5–C7": 1.51, "C5–O11": 1.41}, "bader_charge_e": 0.2, "bader_charges_e": {"C1": 0.04, "C5": 0.41, "C7": 0.02, "O11": -1.06}, "work_function_eV": {"the_layer_alone": 5.93, "with_it": 5.38}, "wavenumbers_cm-1": "820i 38 81 131 166 203 232 251 287 365 427 477 490 761 836 907 937 964 1029 1117 1158 1297 1348 1362 1383 1400 1423 1431 1681 2869 2914 2921 2984 3029 3080 3138", "to_the_nearest_spectators_Å": ["H12–O(l) 1.84", "H9–F(l) 2.29"], "structure_Å": "C1 0.00 0.00 2.77; H2 -0.57 0.94 2.83; H3 -0.56 -0.71 2.14; H4 0.07 -0.44 3.79; C5 1.40 0.24 2.27; H6 1.88 1.37 1.07; C7 2.28 1.01 3.22; H8 2.43 0.39 4.13; H9 1.80 1.95 3.52; H10 3.27 1.25 2.79; O11 2.00 -0.99 1.92; H12 2.98 -1.04 2.12; Rh(s) 0.69 1.08 -0.05; Rh(s) 1.99 -1.24 -0.24; O(l) 4.73 -1.55 1.82; F(l) 1.50 4.00 2.55"}}, "notes": ["Some of the clean face's values are from a cell of another width."], "doubts": ["The barrier to getting through the layer from the gas has no estimate here, and may be what limits this step."], "run_times": ["a search for a fragment's layers with the learned potential PET-MAD (184 atoms): 4,902 s on 16 vCPUs (AMD EPYC).", "anneals by molecular dynamics, and relaxations with a learned potential, and not DFT (128 atoms): 99 s on one shared H100.", "relaxations with a learned potential, and not DFT (128 atoms): 2 s on one shared H100.", "rev-vdW-DF2 relaxation of a slab in our DFT code, 4 runs (128 atoms): 282 to 428 s each on 16 vCPUs (AMD EPYC).", "rev-vdW-DF2 single point on a slab in our DFT code, with a search for lower electronic states, 4 runs (128 to 140 atoms): 104 to 3,573 s each on 16 vCPUs (AMD EPYC, Intel Xeon).", "a search for a fragment's poses with the learned potential PET-MAD (112 atoms): 1,099 s on 16 vCPUs (AMD EPYC).", "a search for a step's saddles with the learned potential PET-MAD, 2 runs (112 to 140 atoms): 1,420 to 4,560 s each on 16 vCPUs (AMD EPYC, Intel Xeon).", "a search for a fragment's poses among spectators with the learned potential PET-MAD (140 atoms): 621 s on 16 vCPUs (Intel Xeon).", "rev-vdW-DF2 search for a saddle and its ends in our DFT code, with the learned potential PET-MAD choosing the steps (140 atoms): 2,114 s on 16 vCPUs (AMD EPYC).", "r²SCAN+rVV10 single point on a slab in our DFT code, with a search for lower electronic states, 2 runs (128 to 140 atoms): 444 to 762 s each on 16 vCPUs (AMD EPYC, Intel Xeon).", "optB88-vdW single point on a slab in our DFT code, with a search for lower electronic states, 2 runs (128 to 140 atoms): 177 to 548 s each on 16 vCPUs (AMD EPYC, Intel Xeon).", "RPBE single point on a slab in our DFT code, with a search for lower electronic states, 2 runs (128 to 140 atoms): 91 to 272 s each on 16 vCPUs (AMD EPYC, Intel Xeon).", "rev-vdW-DF2 force constants of an adsorbate by finite differences in our DFT code, 2 runs (140 atoms): 2,132 to 3,810 s each on 16 vCPUs (AMD EPYC, Intel Xeon)."]}